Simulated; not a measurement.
{"formula": "SrNiIn4", "space_group": "Cmcm", "property": "plasma frequency and Fermi velocity", "method": {"name": "r²SCAN", "program": "The DFT code and BoltzTraP2 26.3.1", "known_error": "In our tests on 28 metals, its plasma frequencies missed the measured ones by 13% in the median and were mostly too high, most of all in the magnets Fe and FeSn, at 1.7 and 2.6 times the measured."}, "notes": ["BoltzTraP2 interpolated the bands from 914 irreducible k-points. The sums over the Fermi surface are at 300 K, without spin–orbit coupling. The plasma frequency is Drude's, unscreened. All electrons are taken to have one mean free path λ, which isn't calculated. Correlations that make electrons heavier are left out."], "values": {"plasma_frequency_eV": 4.85, "rms_fermi_velocity_1e5_m_per_s": 7.57, "resistivity_times_mean_free_path_1e-16_ohm_m2": 16.9, "lowest_plasma_frequency_eV": 3.9, "highest_plasma_frequency_eV": 5.88, "resistivity_times_mean_free_path_along_best_axis_1e-16_ohm_m2": 12.0, "resistivity_times_mean_free_path_along_worst_axis_1e-16_ohm_m2": 24.1}, "structure": {"cell": {"a": 4.488, "b": 17.168, "c": 7.316}, "sites": [["Sr", "4c", 0, 0.3797, 0.25], ["Ni", "4c", 0, 0.7256, 0.25], ["In", "4a", 0, 0, 0], ["In", "4c", 0, 0.5769, 0.25], ["In", "8f", 0, 0.1906, 0.0502]], "relaxed_in": "r²SCAN", "starting_structure": "a calculated one from the Materials Project"}, "ground_state": {"method": "r²SCAN", "program": "dft", "energy_above_hull_meV_per_atom": 16, "magnetic_order": "none"}, "notes_on_the_results": {"notes": ["The plasma frequency is 5.88 eV along a, 4.54 along c and 3.90 along b, with a root mean square of 4.85.", "The resistivity times λ is 12.0 × 10⁻¹⁶ Ω m² along a, 18.8 along c and 24.1 along b, with a harmonic mean of 16.9."]}, "run_times": {"this_property": ["r²SCAN single point with band energies, 7 runs (12 atoms, 162 k-points): from 14 s (bands at 80 k-points) to 35 s (bands at 914 k-points) on 16 vCPUs (AMD EPYC), summing to 2.6 min.", "BoltzTraP2, band interpolation and Boltzmann transport, 4 runs (12 atoms, 7 bands): from 5 s (136 irreducible k-points) to 10 s (914 irreducible k-points) on 4 vCPUs (AMD EPYC), summing to 28 s.", "Together these used 44 vCPU-minutes."]}}